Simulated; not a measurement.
{"formula": "CsSm2Ag3Te5", "space_group": "Cmcm", "property": "effective masses", "method": {"name": "r²SCAN+rVV10 without spin–orbit coupling or phonons, as the bare bands' conductivity masses, averaged over each edge's carriers at 300 K", "program": "Our DFT code and BoltzTraP2 26.3.1", "known_error": "We have no test with 4f electrons in the core, and in our tests against HSE06 with spin–orbit coupling, r²SCAN's mean masses were 8% off for the electrons of 12 semiconductors and 13% off for the holes of nine, which were mostly too light."}, "notes": ["A carrier's mass is the harmonic mean over directions.", "The distance to the next band is the least at one k-point, among the states within 0.1 eV of the edge.", "Spin–orbit coupling on its heavy atoms can change the masses markedly.", "Real 4f levels, which are left out, can lie within the gap, and then take the place of a band edge.", "Coordinates of k are in the reciprocal axes of the conventional cell.", "The remaining notes are on the crystal's structure and ground state.", "Sm is calculated as trivalent, with its 4f electrons held in the core, so their moment and levels are left out. Its PAW file is pslibrary's, regenerated with an added f projector that was set by agreement with VASP.", "Sm's empty 4f level may really lie below the conduction band, and narrow the gap.", "r²SCAN+rVV10 puts Cu's and Ag's filled d levels too high, so such a compound's gap is typically 0.6 to 1.1 eV too narrow, and can close.", "With spin–orbit coupling a gap in r²SCAN+rVV10 is usually too narrow, so it needn't be nearer the real one than the gap without.", "The ground state's values with spin–orbit coupling are our DFT code's without it, plus the changes that VASP finds in r²SCAN, since our DFT code can't add it with our PAW files that hold 4f electrons in the core."], "caution": "The crystal's structure or ground state is in some doubt; see the notes after the results.", "values": {"electron_mass_mₑ": 0.53, "electron_masses_by_direction_mₑ": {"along a": 0.24, "along c": 1.3, "along b": 1.5}, "electron_density_of_states_mass_mₑ": 0.68, "effective_density_of_conduction_states_at_300_K_per_cm3": 1.4e+19, "conduction_bottom_at": "zone-boundary point k = (0, 1, 0)", "distance_to_the_next_conduction_band_eV": 0.0, "hole_mass_mₑ": 0.38, "hole_masses_by_direction_mₑ": {"along a": 0.18, "along c": 0.61, "along b": 1.4}, "hole_density_of_states_mass_mₑ": 0.48, "effective_density_of_valence_states_at_300_K_per_cm3": 8.4e+18, "valence_top_at": "Γ", "distance_to_the_next_valence_band_eV": 0.08}, "structure": {"cell": {"a": 4.576, "b": 16.157, "c": 18.693}, "sites": [["Cs", "4c", 0, 0.058, 0.25], ["Ag", "4c", 0, 0.3405, 0.25], ["Ag", "8f", 0, 0.4153, 0.5295], ["Sm", "8f", 0, 0.1912, 0.5937], ["Te", "4c", 0, 0.7442, 0.25], ["Te", "8f", 0, 0.1736, 0.0727], ["Te", "8f", 0, 0.4395, 0.1204]], "relaxed_in": "r²SCAN+rVV10", "starting_structure": "a measured one from the Crystallography Open Database"}, "ground_state": {"method": "r²SCAN+rVV10", "program": "our DFT code", "energy_above_hull_meV_per_atom": 0, "magnetic_order_without_4f_moments": "none"}, "notes_on_the_results": {"notes": ["The remaining notes are on the crystal's structure and ground state.", "The ground state's band edges weren't searched for again with spin–orbit coupling, so its gap with that may be too wide."]}, "run_times": {"this_property": ["Our DFT code, r²SCAN+rVV10 single point with band energies, 6 runs (22 atoms, 20 k-points): from 19 s (bands at 28 k-points) to 1.8 min (bands at 320 k-points) on 16 vCPUs (AMD EPYC), summing to 7.3 min.", "BoltzTraP2, band interpolation and Boltzmann transport (22 atoms, 9 bands, 646 irreducible k-points): 15 s on 4 vCPUs (AMD EPYC).", "Together these used 2.0 vCPU-hours."]}}